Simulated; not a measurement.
{"material": "amorphous SiO₂/largely crystalline HfO₂ with an oxide layer of 50% Ac and 50% Sn", "family": "dipole layers between amorphous silica and largely crystalline hafnia", "design": {"dopant": "Ac", "codopant": "Sn", "share": 50}, "added_cations_1e14_per_cm2": {"Ac": 3.63, "Sn": 3.63}, "method": "Learned potentials made this structure. NEP89 quenched the two films, and PET-MAD relaxed them, and then, with every mass set to 25 u, melted the middle of the stack at 5000 K, held it at 3200 K for 4.5 ps, cooled it to 1400 K in 9 ps and then to 100 K, and relaxed it. r²SCAN at 500 eV (PAW, Γ point, dipole correction) then relaxed it for up to 12 steps, towards 0.12 eV/Å. Atoms tagged 0 stayed where the potentials put them, and those tagged 2 moved as one body. The undoped stacks' and crystalline oxides' values were calculated beforehand in the DFT code, with the same PAW files. A threshold shift is the vacuum step of a blank, which is the same stack with a layer of HfO₂, less this stack's.", "check_against_measurements": "This method missed its check: for six elements, differences between mean shifts were 0.32 V off, where 0.25 was allowed and predicting no change gives 0.44. That supports a large change's direction, and not its size. The other quantities are unchecked. No measured shift was compared for Ac. No measured shift was compared for Sn.", "limits": "There is no silicon channel, gate metal or fixed charge, and the layer was put at the interface by hand. The potentials have no explicit long-range electrostatics. PET-MAD's energies favour large dipoles more than r²SCAN's do, so it probably exaggerates differences between layers. The slab's free faces can set its gap. The melt's height is fixed by an assumed volume for each oxide, which the added thickness mostly repeats.", "note": "This is one small glass. Its step scatters from glass to glass by 0.6 to 1.2 V, depending on the layer, so only the mean of many is a prediction. A state's shares are as the DFT code divides it among the atoms, and another division would give other shares.", "zero_of_the_shifts": "The blank only adds HfO₂ to HfO₂, which should shift nothing, yet its vacuum step lies 0.26 ± 0.05 V from that of the stack with no layer, for an unknown cause. So the zero of these shifts is unsure by about that much, and those from the blank were mostly more negative than the measured ones.", "threshold_shift_of_all_cells_V": {"mean": -0.503, "standard_error": 0.077, "cells": 111, "mean_from_the_stack_with_no_layer": -0.244}, "r2SCAN": {"vacuum_step_hafnia_less_silica_eV": -0.115, "slab_gap_eV": 3.0, "highest_filled_state_shares": {"O": 0.95, "Si": 0.0, "Hf": 0.05, "Sn": 0.0, "Ac": 0.01}, "lowest_empty_state_shares": {"O": 0.59, "Si": 0.05, "Hf": 0.06, "Sn": 0.28, "Ac": 0.03}, "threshold_shift_V": -1.435, "largest_force_left_eV_per_angstrom": 0.06, "dopants": {"Ac": {"effective_coordination_number": 5.84, "oxygen_bond_angstrom": 2.542, "share_of_its_oxygens_on_Si": 0.35, "share_of_its_oxygens_on_Hf": 0.73}, "Sn": {"effective_coordination_number": 5.05, "oxygen_bond_angstrom": 2.038, "share_of_its_oxygens_on_Si": 0.42, "share_of_its_oxygens_on_Hf": 0.58}}, "Si_O_Si_bridges": 41, "oxygens_on_one_Si": 14, "O_O_bonds": 0}, "structure_from_the_learned_potentials": {"cell_angstrom": [10.5, 10.5, 30.0], "elements": "O O Si O O O O O O O Si O O O Si Si O O Si Si O O Si Si O O Si O Si Si O Si Si Si Si Si O Si Si O Si O Si O O O O O Si O O O O O O Si O O O O O O O Si O O Si O O O O O Hf O O Hf O O O O O Hf Hf Hf O Hf O O O O Hf O O O Hf O O Hf Hf O O O O O O O Hf O O O Hf Hf Hf O O O O O O O O Hf O O O Hf Hf Hf O Hf O Hf O O Hf O O O O Hf Hf Hf O O Sn O O O O Ac O Sn O Ac O Sn O O O O O O Sn Ac O Ac", "tags": "0101110100101101000010010111110001110000000001010000111101111101111110002112122122111122222122111122112112122111211221212211211212222112112212211111111111111111111111", "positions_angstrom": [[8.918, 8.432, 8.554], [3.676, 10.194, 12.848], [9.775, 1.052, 7.321], [7.744, 10.168, 10.3], [9.59, 8.583, 11.126], [5.54, 0.694, 11.306], [4.837, 8.443, 8.152], [5.82, 6.967, 17.026], [6.283, 1.078, 8.768], [0.777, 1.049, 6.733], [5.916, 7.252, 11.237], [5.702, 6.305, 5.724], [1.184, 8.731, 12.573], [4.891, 6.657, 10.15], [7.134, 6.383, 6.596], [3.649, 9.384, 14.351], [3.78, 4.45, 5.469], [2.109, 9.531, 5.608], [1.842, 8.138, 6.45], [5.511, 2.351, 8.123], [5.982, 6.17, 12.439], [2.535, 3.349, 7.423], [4.111, 5.93, 6.12], [8.511, 3.663, 10.692], [6.579, 3.515, 7.9], [2.816, 10.42, 15.272], [0.704, 0.81, 9.941], [4.093, 3.912, 12.212], [0.423, 9.453, 11.384], [8.39, 8.708, 10.053], [4.159, 5.885, 7.744], [8.142, 3.76, 7.622], [2.794, 3.078, 8.992], [0.118, 3.695, 13.048], [2.719, 4.498, 11.662], [7.244, 7.686, 17.418], [8.94, 2.442, 7.021], [2.239, 0.499, 6.307], [9.228, 8.556, 6.964], [8.087, 7.658, 6.194], [5.133, 6.892, 8.587], [8.111, 5.044, 6.597], [3.501, 2.99, 6.158], [4.367, 2.756, 9.191], [4.866, 2.257, 6.648], [1.157, 9.721, 9.922], [2.849, 6.98, 5.801], [7.988, 5.076, 11.314], [3.508, 9.333, 8.482], [3.264, 0.193, 7.588], [6.653, 6.576, 8.139], [2.259, 8.384, 8.019], [7.306, 7.618, 10.544], [2.424, 6.018, 12.159], [1.672, 3.491, 12.554], [4.546, 9.918, 11.462], [0.204, 7.961, 6.506], [2.464, 4.293, 10.054], [7.554, 2.338, 10.735], [7.01, 3.747, 13.2], [5.315, 8.577, 11.916], [9.658, 3.125, 18.133], [8.663, 4.085, 9.133], [6.817, 0.972, 10.298], [3.746, 9.715, 10.073], [9.772, 3.335, 11.686], [7.333, 5.26, 12.768], [1.856, 1.86, 9.57], [0.374, 4.853, 16.391], [9.102, 10.183, 6.712], [2.8, 1.732, 5.376], [9.939, 0.973, 8.941], [10.348, 8.017, 24.198], [5.981, 1.151, 14.377], [8.514, 6.79, 16.938], [6.848, 2.769, 24.2], [3.244, 10.194, 18.711], [1.601, 4.062, 24.572], [3.348, 1.294, 22.81], [8.069, 4.203, 15.907], [10.346, 9.268, 22.614], [3.348, 2.768, 24.198], [4.995, 1.057, 19.223], [10.247, 7.279, 20.611], [1.575, 5.234, 21.044], [7.676, 3.5, 17.841], [8.598, 1.623, 24.624], [3.348, 6.545, 22.812], [6.849, 6.544, 22.812], [8.596, 9.312, 24.572], [8.598, 5.432, 23.099], [6.682, 2.228, 19.025], [10.349, 6.546, 22.808], [1.597, 1.621, 24.622], [2.702, 0.815, 17.13], [3.235, 5.576, 16.192], [5.046, 10.242, 20.868], [10.22, 4.229, 20.341], [3.348, 8.018, 24.199], [5.098, 1.622, 24.624], [1.692, 0.005, 21.005], [10.462, 5.906, 19.098], [10.347, 1.295, 22.811], [4.78, 2.542, 20.67], [0.399, 7.258, 15.221], [5.099, 6.872, 24.624], [9.375, 5.868, 15.426], [6.847, 9.267, 22.615], [10.347, 4.019, 22.618], [10.333, 2.776, 14.376], [5.406, 6.056, 19.076], [7.107, 9.308, 20.326], [6.849, 8.017, 24.199], [4.249, 7.579, 19.663], [8.952, 5.703, 21.094], [5.094, 4.063, 24.572], [8.594, 4.064, 24.574], [1.254, 2.844, 20.208], [6.848, 1.295, 22.812], [9.096, 8.641, 19.921], [8.6, 6.871, 24.624], [5.098, 0.182, 23.099], [8.301, 0.232, 21.012], [0.705, 1.087, 17.292], [3.348, 4.018, 22.614], [3.041, 3.767, 20.43], [6.682, 3.473, 20.674], [1.597, 0.182, 23.097], [6.465, 10.225, 18.72], [5.098, 5.432, 23.1], [5.097, 9.312, 24.572], [8.596, 0.183, 23.099], [6.848, 4.017, 22.616], [7.246, 4.831, 19.313], [3.128, 9.086, 20.462], [1.596, 9.312, 24.57], [4.97, 3.709, 15.164], [3.344, 2.395, 18.494], [3.348, 9.266, 22.615], [10.348, 2.768, 24.2], [3.859, 3.867, 17.036], [1.597, 5.432, 23.1], [1.597, 6.872, 24.624], [5.175, 5.108, 20.883], [6.84, 2.879, 14.936], [7.461, 9.049, 16.557], [4.792, 1.07, 16.997], [1.498, 7.999, 19.88], [3.097, 7.849, 14.253], [1.65, 6.672, 17.685], [10.472, 5.28, 13.495], [0.311, 2.873, 16.391], [2.412, 2.657, 15.974], [10.274, 0.83, 19.835], [7.49, 1.746, 16.479], [1.342, 6.993, 13.503], [0.215, 0.619, 11.529], [8.709, 2.948, 20.64], [5.663, 4.366, 17.573], [3.361, 5.012, 18.785], [6.962, 7.575, 19.056], [5.11, 9.138, 15.021], [6.273, 0.051, 16.136], [5.057, 6.382, 14.904], [7.918, 6.138, 13.982], [3.672, 2.197, 13.731]]}, "structure_after_r2SCAN": {"cell_angstrom": [10.5, 10.5, 30.0], "elements": "O O Si O O O O O O O Si O O O Si Si O O Si Si O O Si Si O O Si O Si Si O Si Si Si Si Si O Si Si O Si O Si O O O O O Si O O O O O O Si O O O O O O O Si O O Si O O O O O Hf O O Hf O O O O O Hf Hf Hf O Hf O O O O Hf O O O Hf O O Hf Hf O O O O O O O Hf O O O Hf Hf Hf O O O O O O O O Hf O O O Hf Hf Hf O Hf O Hf O O Hf O O O O Hf Hf Hf O O Sn O O O O Ac O Sn O Ac O Sn O O O O O O Sn Ac O Ac", "tags": "0101110100101101000010010111110001110000000001010000111101111101111110002112122122111122222122111122112112122111211221212211211212222112112212211111111111111111111111", "positions_angstrom": [[8.918, 8.432, 8.554], [3.681, 10.214, 12.809], [9.775, 1.052, 7.321], [7.778, 10.192, 10.278], [9.591, 8.567, 11.107], [5.56, 0.669, 11.288], [4.837, 8.443, 8.152], [5.851, 7.175, 16.903], [6.283, 1.078, 8.768], [0.777, 1.049, 6.733], [5.904, 7.24, 11.218], [5.702, 6.305, 5.724], [1.259, 8.682, 12.446], [4.87, 6.649, 10.137], [7.134, 6.383, 6.596], [3.632, 9.442, 14.331], [3.78, 4.45, 5.469], [2.109, 9.531, 5.608], [1.842, 8.138, 6.45], [5.511, 2.351, 8.123], [6.018, 6.121, 12.365], [2.535, 3.349, 7.423], [4.111, 5.93, 6.12], [8.528, 3.676, 10.69], [6.579, 3.515, 7.9], [2.71, 10.462, 15.171], [0.708, 0.807, 9.932], [4.144, 3.872, 11.986], [0.44, 9.424, 11.327], [8.387, 8.717, 10.051], [4.159, 5.885, 7.744], [8.142, 3.76, 7.622], [2.794, 3.078, 8.992], [0.156, 3.75, 12.96], [2.756, 4.516, 11.578], [7.284, 7.864, 17.295], [8.94, 2.442, 7.021], [2.239, 0.499, 6.307], [9.228, 8.556, 6.964], [8.087, 7.658, 6.194], [5.133, 6.892, 8.587], [8.111, 5.044, 6.597], [3.501, 2.99, 6.158], [4.367, 2.756, 9.191], [4.866, 2.257, 6.648], [1.142, 9.718, 9.85], [2.849, 6.98, 5.801], [8.081, 5.141, 11.243], [3.508, 9.333, 8.482], [3.264, 0.193, 7.588], [6.653, 6.576, 8.139], [2.259, 8.384, 8.019], [7.268, 7.651, 10.503], [2.522, 6.03, 12.118], [1.712, 3.534, 12.486], [4.553, 9.904, 11.453], [0.204, 7.961, 6.506], [2.42, 4.327, 9.976], [7.552, 2.358, 10.725], [7.215, 3.782, 13.112], [5.292, 8.548, 11.916], [9.676, 3.326, 17.99], [8.663, 4.085, 9.133], [6.834, 0.982, 10.299], [3.742, 9.721, 10.064], [9.832, 3.339, 11.598], [7.427, 5.311, 12.696], [1.874, 1.849, 9.575], [0.41, 4.986, 16.237], [9.102, 10.183, 6.712], [2.8, 1.732, 5.376], [9.939, 0.973, 8.941], [10.298, 8.25, 23.959], [6.088, 1.185, 14.326], [8.518, 6.918, 16.828], [6.797, 3.003, 23.962], [3.202, 10.374, 18.494], [1.55, 4.296, 24.333], [3.298, 1.527, 22.572], [8.149, 4.293, 15.768], [10.296, 9.502, 22.376], [3.298, 3.001, 23.96], [4.869, 1.313, 19.029], [10.161, 7.515, 20.373], [1.551, 5.474, 20.797], [7.673, 3.674, 17.71], [8.548, 1.857, 24.386], [3.298, 6.778, 22.574], [6.799, 6.777, 22.573], [8.546, 9.546, 24.334], [8.548, 5.665, 22.861], [6.573, 2.428, 18.84], [10.299, 6.78, 22.57], [1.547, 1.855, 24.384], [2.63, 0.977, 16.934], [3.243, 5.646, 15.961], [5.018, 10.458, 20.634], [10.172, 4.453, 20.094], [3.298, 8.252, 23.961], [5.047, 1.855, 24.385], [1.696, 0.245, 20.782], [10.42, 6.144, 18.878], [10.297, 1.529, 22.573], [4.7, 2.759, 20.502], [0.41, 7.377, 15.089], [5.048, 7.105, 24.386], [9.394, 6.0, 15.338], [6.797, 9.501, 22.377], [10.297, 4.252, 22.379], [10.294, 2.844, 14.262], [5.363, 6.245, 18.849], [7.022, 9.569, 20.09], [6.799, 8.25, 23.96], [4.145, 7.763, 19.378], [8.898, 5.936, 20.861], [5.044, 4.296, 24.334], [8.544, 4.297, 24.336], [1.196, 3.07, 20.024], [6.798, 1.528, 22.574], [9.039, 8.912, 19.697], [8.55, 7.105, 24.386], [5.048, 0.415, 22.861], [8.188, 0.488, 20.758], [0.641, 1.232, 17.106], [3.297, 4.252, 22.376], [2.973, 3.981, 20.225], [6.598, 3.686, 20.472], [1.546, 0.416, 22.858], [6.284, 10.415, 18.39], [5.047, 5.666, 22.861], [5.047, 9.546, 24.334], [8.546, 0.416, 22.861], [6.797, 4.25, 22.378], [7.169, 5.052, 19.119], [3.069, 9.285, 20.24], [1.546, 9.546, 24.332], [5.033, 3.782, 14.96], [3.256, 2.584, 18.339], [3.298, 9.5, 22.376], [10.298, 3.001, 23.962], [3.887, 3.965, 16.821], [1.547, 5.666, 22.861], [1.546, 7.105, 24.386], [5.118, 5.335, 20.678], [6.895, 2.937, 14.835], [7.547, 9.214, 16.43], [4.7, 1.373, 16.776], [1.418, 8.258, 19.684], [3.116, 7.908, 14.196], [1.751, 6.851, 17.552], [10.511, 5.342, 13.368], [0.289, 3.027, 16.241], [2.387, 2.784, 15.777], [10.24, 0.999, 19.62], [7.505, 1.886, 16.441], [1.416, 6.992, 13.446], [0.23, 0.584, 11.505], [8.622, 3.199, 20.363], [5.682, 4.576, 17.3], [3.394, 5.166, 18.553], [6.943, 7.797, 18.924], [5.064, 9.269, 15.059], [6.262, 0.196, 16.187], [5.128, 6.49, 14.801], [7.973, 6.258, 13.868], [3.753, 2.223, 13.598]]}, "run_times": ["melt and quench of 2 cells with the learned potential PET-MAD, 64 runs (166 atoms): 2,729 to 7,114 s each on 4 vCPUs (AMD EPYC, Intel Xeon).", "r²SCAN relaxation, 127 runs (166 atoms): 375 to 3,554 s each on 16 vCPUs (AMD EPYC, Intel Xeon).", "HSE06 single point, 3 runs (166 atoms): 745 to 1,917 s each on 16 vCPUs (AMD EPYC, Intel Xeon)."]}